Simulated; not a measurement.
{"formula": "AuSn4", "space_group": "Ccce", "property": "lattice thermal conductivity", "of": {"temperature_K": 600}, "method": {"name": "the phonons' Boltzmann equation with three-phonon, four-phonon and isotope scattering but none by electrons, and wave-like tunnelling between branches, on forces from r²SCAN", "program": "The DFT code, phono3py 4.13 and FourPhonon 1.3, with our own scripts for the force constants", "known_error": "In our tests near 300 K, some in PBEsol, crystals that were too anharmonic for this method or had imaginary modes came out at 0.3 to 4 times the measured value."}, "notes": ["In r²SCAN the crystal has no gap, or one of under 0.1 eV. Heat that electrons carry, which is most of a good metal's, is left out, and so is their scattering of phonons. In our test, InAs, InSb and black phosphorus, whose calculated gaps are under 0.1 eV, came within 13% of their measured conductivities. Cu, TiC and θ-TaN came within 15% of the lattice's part in published calculations that have that scattering, but W was 4 times as high. Al was about 2 to 3.5 times as high as published even without it. TiN, HfN, TaC and NbC, which were checked for their high values, were 4 to 9 times as high as published lattice parts.", "The supercells' electrons are smeared by 0.2 eV, which weakens any anomaly that comes from the Fermi surface.", "Wavevectors q are in the reciprocal axes of the conventional cell.", "The values leave out spin–orbit coupling.", "The remaining notes are on the crystal's structure and ground state.", "r²SCAN puts grey tin, the reference for Sn, about 0.1 eV per atom too far below white tin, the metal (against the real difference in Mehl et al., arXiv:2010.07168). So a metal's formation energy can be about 0.1 eV too high for each Sn atom, as our fit to measured intermetallics also finds, with a wide scatter. That changes its energy above the hull only where elemental Sn is a competing phase."], "caution": "Some of these results are doubtful; see the notes after them.", "structure": {"origin_choice": 2, "cell": {"a": 6.577, "b": 11.854, "c": 6.538}, "sites": [["Au", "4a", 0, 0.25, 0.25], ["Sn", "16i", 0.1647, 0.1194, 0.5852]], "relaxed_in": "r²SCAN", "starting_structure": "a calculated one from the Materials Project"}, "values": {"conductivity_W_per_m_K": null}, "ground_state": {"method": "r²SCAN", "program": "dft", "energy_above_hull_meV_per_atom": 85, "magnetic_order": "none"}, "notes_on_the_results": {"notes": ["The conductivity isn't settled, since in displacements as large as thermal motion's at 600 K the cubic forces are 43.5% of the harmonic ones, and we trust force constants of the lattice at rest only up to 30%. The fitted force constants give no imaginary phonon.", "Its phonons' widths are on average 13.2% of their frequencies, where we trust this perturbation theory only up to 8%. The solution itself came to 0.46 W/(m K), as a mean over directions. That and the figures below may be far off, and count as no values. In our tests, crystals that were too anharmonic mostly came out at 0.4 to 0.9 times their measured conductivities, but CuI at 4 times. The force constants were fitted to the forces in 128 randomly displaced supercells, without the long-range forces of Born charges, which need a gap.", "By direction, the solution came to 0.50 W/(m K) along a, 0.40 along b and 0.47 along c.", "The heat capacity is 1.62 MJ/(m³ K). In displacements as large as classical thermal motion's, the cubic forces are 43% of the harmonic ones. The strongest bonds set that figure, which says little of a loosely held atom. Over all the modes, most of which carry little heat, the phonons' widths are on average 13.2% of their frequencies. Four-phonon collisions make 30% of the scattering of those that carry the heat.", "Half of the heat is carried by phonons below 21 cm⁻¹, and nine tenths below 68, in a spectrum that reaches 135. Half is carried by free paths of over 9.5 nm, in modes that hold 0.68% of the heat capacity. Half is carried by phonons that are faster than 1.3 km/s, and half by those that live longer than 6.1 ps. These medians follow whichever modes still carry the heat, so more scattering can raise them.", "By frequency, 45% of the heat is carried below 20 cm⁻¹, and from there, in steps of 10 cm⁻¹, the shares are 28, 9, 4, 2, 2, 2, 3 and 2%, with 3% above 100. By branch, counted from the lowest at each wavevector, the first 6 carry 28, 31, 19, 2, 2 and 2%, and the other 24 together 16%.", "These are the 8 modes with the largest shares of the heat on this mesh of 810 wavevectors, each with its number of equivalent wavevectors, its frequency, speed and lifetime, and their joint share: branch 3 at q = (1/9, 0, 0), ×2, 18 cm⁻¹, 3.1 km/s, 18 ps, 4.2%; branch 3 at q = (0, 1/5, 0), ×2, 18 cm⁻¹, 3.1 km/s, 16 ps, 3.8%; branch 3 at q = (0, 0, 1/9), ×2, 18 cm⁻¹, 3.1 km/s, 16 ps, 3.7%; branch 2 at q = (1/9, 0, 1/9), ×4, 13 cm⁻¹, 1.6 km/s, 29 ps, 3.1%; branch 3 at q = (1/9, 1/5, 0), ×4, 23 cm⁻¹, 2.6 km/s, 8.8 ps, 2.6%; branch 2 at q = (1/9, 1/5, 1/9), ×8, 15 cm⁻¹, 1.4 km/s, 16 ps, 2.4%; branch 2 at q = (0, 1/5, 1/9), ×4, 13 cm⁻¹, 1.5 km/s, 23 ps, 2.3%; branch 2 at q = (1/9, 1/5, 0), ×4, 12 cm⁻¹, 1.5 km/s, 21 ps, 1.9%. The modes nearest Γ also stand for the longer waves that the mesh misses, so their shares, and those of the lowest frequencies, depend on the mesh. The four-phonon rates are sampled at random, so the lifetime and share of a mode that is scattered mostly that way can be far off.", "It would be 32% higher without four-phonon scattering, the same with one isotope of each element, and the same by relaxation times, which treat every collision as resisting the flow. Tunnelling between modes gives 34% of it, or 0.15 W/(m K), which is left out of the shares of the heat above. Tunnelling isn't calculated again for any figure in grains, with one isotope or without four-phonon scattering. Our own correction for the longest sound waves, which phono3py's mesh samples poorly, gives 10% of the conductivity. In grains of 100 nm, whose walls scatter every phonon, it is 0.41 W/(m K), or 89% as much.", "At 600 K its phonons are strongly damped. Heat then also shifts their frequencies, which is left out, and can change the value by a third or more.", "A separate calculation of its harmonic spectrum, by frozen waves, found no imaginary mode at its own wavevectors."]}, "run_times": {"this_property": ["Drawing of randomly displaced supercells: 1 s on 4 vCPUs (AMD EPYC).", "r²SCAN single point, 132 runs: from 15 s (30 atoms, 24 k-points) to 1.8 min (50 atoms, 48 k-points) on 16 vCPUs (AMD EPYC), summing to 2.3 h.", "phono3py and FourPhonon, phonon Boltzmann transport with three-phonon scattering and randomly sampled four-phonon processes, after a fit of force constants to given forces (10 atoms, 810 three-phonon q-points): 2.3 min on 16 vCPUs (Intel Xeon).", "Together these used 37 vCPU-hours."]}}